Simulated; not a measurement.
{"formula": "TlBr", "space_group": "Pm-3m", "property": "the elastic constants, and the bulk, shear and Young's moduli", "method": {"name": "small strains, starting from the crystal as relaxed in RPBE", "program": "our DFT code", "run_in": "RPBE", "as_run": ["Our DFT code strained the relaxed crystal, in RPBE."], "in_general": "The cell is strained slightly along each independent direction, its atoms are relaxed, and the elastic constants are read from the stresses, in the ground state's own method and magnetic order. The moduli are Hill's means for a dense polycrystal at 0 K. They say how a perfect crystal gives at first, and nothing of when it yields or breaks. Our DFT code, VASP or ABINIT gives the forces and stresses, and our own scripts fit the constants to them. Outside our DFT code they also relax the atoms, and they correct VASP's stress for its cutoff."}, "notes": ["Our DFT code strained the relaxed crystal, in RPBE."], "caution": "Some of these results are doubtful; see the notes after them.", "values": {"bulk_modulus_in_GPa": 13, "shear_modulus_in_GPa": 4, "Young's_modulus_in_GPa": 10}, "structure": {"cell": {"a": 4.203}, "sites": [["Tl", "1a", 0, 0, 0], ["Br", "1b", 0.5, 0.5, 0.5]], "relaxed_in": "RPBE", "starting_structure": "a measured one from the Crystallography Open Database"}, "notes_on_the_results": {"notes": ["Elastic constants in GPa (atoms relaxed under strains of about 1%): C₁₁ = 28.3, C₁₂ = 5.2, C₄₄ = 1.3.", "A polycrystal, by Hill's mean: bulk modulus 12.9 GPa, shear modulus 3.7 GPa, Young's modulus 10.2 GPa, Poisson's ratio 0.37. The crystal is so anisotropic that the mean is only a rough guide, since Reuss's and Voigt's bounds put the shear modulus between 2.0 and 5.4 GPa."]}, "run_times": {"this_calculation": ["Our DFT code, RPBE relaxation in a fixed cell for the elastic constants, 2 runs (2 atoms, 256 k-points, 1 step): 2 s each on 4 vCPUs (Intel Xeon)."]}}